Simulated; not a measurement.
{"formula": "Ag2HgSnTe2S2", "space_group": "C2", "property": "point defect", "of": {"defect": "Gd on Hg's site"}, "method": {"name": "r²SCAN+rVV10 supercell at one k-point, searched from several starting structures in PBEsol, corrected for its size, and set against HSE06's band edges, with the 4f electrons of Gd held in the core, as many as Gd³⁺ has, but put in the valence for a final correction to the energy", "program": "VASP 6.6.1, with our DFT code for the band edges and the permittivity, and pydefect 0.10.1 for the correction", "known_error": "This sort of defect wasn't checked systematically, but donors' levels deeper than 0.1 eV were 0.4 eV from measured ones on average, and anion vacancies' 0.6 eV; any level at which the 4f shell of Gd gains or loses an electron is missing, and so is any charge that needs one; formation energies were 0.5 eV off for Schottky and Frenkel pairs, nearly all in halides, and a like calculation of neutral oxygen vacancies was 0.8 eV off. The correction for Gd's 4f electrons hasn't been checked against measurement."}, "notes": ["Charges from +1 to −1 were calculated, in a supercell of 48 atoms whose images lie 11.4 Å apart. There, at one mean-value k-point, away from Γ, VASP relaxed eleven defect structures with PBEsol, and then, with r²SCAN+rVV10, the best at each charge that the defect held. A relaxation stops, often at its first step in the second functional, once it is predicted to gain under 4 meV more in the first or 8 meV in the second, and that gain is counted. One that runs out of steps may have up to 50 meV left. The size correction (after Kumagai and Oba) uses a static permittivity of 13.5 to 17.2 by axis, from our DFT code's perturbation theory with r²SCAN. That functional gives this crystal a direct gap of only 0.26 eV, so the permittivity is a rough one, from a coarse k-mesh that avoids the points of high symmetry.", "The remaining notes are on the crystal's structure and ground state.", "The ground state's two gaps alone don't show whether spin–orbit coupling has inverted the bands.", "r²SCAN+rVV10 puts Cu's and Ag's filled d levels too high, so such a compound's gap is typically 0.6 to 1.1 eV too narrow, and can close."], "caution": "Some of these results are doubtful; see the notes after them.", "values": {"host_band_gap_eV": 0.65, "stable_charges": [1, 0], "transition_levels": [{"charges": "+1/0", "above_valence_band_eV": 0.65, "below_conduction_band_eV": 0.01, "kind": "shallow donor"}], "formation_energy_with_fermi_level_at_valence_band_top_eV": {"+1": 1.29, "0": 1.94, "-1": 3.1}, "formation_energy_with_fermi_level_in_mid_gap_eV": 1.62, "growth_for_these_energies": {"favours_the_defect": "most", "chemical_potentials_from_elements_at_0_K_eV": {"Gd": -5.25, "Hg": -0.2}, "in_equilibrium_with": ["the phases into which the crystal would decompose, in its place", "solid Ag₂Te from the Materials Project", "solid HgTe from the Materials Project", "solid SnS₂ from the Materials Project", "solid Sn₂S₃ from the Materials Project", "solid AgSnTe₂ (structure by analogy)", "solid Gd₂SnS₅ from the Materials Project"]}}, "structure": {"cell": {"a": 13.695, "b": 6.025, "c": 6.037, "beta": 115.1}, "sites": [["Ag", "4c", 0.247, 0, 0.3164], ["Hg", "2a", 0, 0.5451, 0], ["Sn", "2b", 0, 0.0584, 0.5], ["Te", "4c", 0.1405, 0.7852, 0.8666], ["S", "4c", 0.1143, 0.2687, 0.3588]], "relaxed_in": "r²SCAN+rVV10", "starting_structure": "a calculated one from the Open Quantum Materials Database"}, "ground_state": {"method": "r²SCAN+rVV10", "program": "our DFT code", "energy_above_hull_meV_per_atom": 59, "magnetic_order": "none"}, "notes_on_the_results": {"notes": ["Aligned by the mean electrostatic potential, HSE06's valence-band top lies 0.30 eV below r²SCAN+rVV10's, and its conduction-band bottom 0.14 eV above r²SCAN+rVV10's, whose gap is 0.21 eV with the supercell's settings. These values leave out spin–orbit coupling, which narrows the ground state's gap by 0.07 eV. Unless it is said below, a deep level stays put while those edges move, so its depth changes by that edge's shift.", "The level (+1/0) is shallow: no deeper state of its electron was found by a search that began in PBEsol, and a hydrogen-like model with a calculated band mass of 0.1 free-electron masses binds it by under 0.01 eV. No negative state was found to be stable in the gap (though the crossing (+1/−1) lies only 0.25 eV inside the conduction band).", "At a charge of +1, it has 2 S at 2.63 Å and 2 Te at 3.00 Å, where Hg had 2 S at 2.65 Å and 2 Te at 2.79 Å.", "At a charge of −1 it or the atoms near it can rearrange, but the best such structure that was found misses being stable by 0.52 eV where it comes nearest: it has 2 S at 2.51 to 2.67 Å and 2 Te at 3.08 Å, where Hg had 2 S at 2.65 Å and 2 Te at 2.79 Å, and lies 0.7 Å off the site, and one S atom has moved 0.9 Å off its site.", "These energies put the crystal 59 meV per atom above its competing phases of other formulas, so it is taken as level with them, which narrows the chemical potentials' range or fixes them.", "The 4f electrons of Gd are held in the core, so any band edge, level or trapping that they would bring is left out. But the competing phases have those electrons in the valence. So VASP repeated the finished supercell that way at a charge of +1, with the atoms held and seven more unpaired electrons, and likewise the ferromagnetic metal. That moved the formation energy by +0.17 eV at +1, which the energies here include. The change at +1 is taken to hold at charges of 0 and −1 too, where Gd's own state is much the same. Each charge's spin and structure were chosen with the 4f electrons still in the core.", "No growth is in equilibrium with so unstable a crystal. Its own atoms' chemical potentials are on average 0.06 eV higher than those that are used, and one element's may be many times that, which would shift the formation energies, but not the levels.", "With so narrow a gap in r²SCAN the bands are far from parabolic, so the band mass is rough, and so is a shallow level's depth. Only the nearest neighbours are listed, so longer bonds may be left out."]}, "run_times": {"this_property": ["Our DFT code, r²SCAN single point, 2 runs (8 atoms): 6 s (48 k-points) and 18 s (200 k-points) on 4 vCPUs (AMD EPYC).", "Our DFT code, r²SCAN single point with band energies (8 atoms, 96 k-points, bands at 194 k-points): 19 s on 16 vCPUs (AMD EPYC).", "Our DFT code, r²SCAN single point with band energies, 3 runs (8 atoms, 96 k-points): from 13 s (bands at 6 k-points) to 19 s (bands at 16 k-points) on 4 vCPUs (AMD EPYC), summing to 48 s.", "Our DFT code, HSE06 single point with band energies, 2 runs (8 atoms, 75 k-points): 2.7 min (bands at 5 k-points) and 2.9 min (bands at 2 k-points) on 16 vCPUs.", "Our DFT code, HSE06 single point (8 atoms, 75 k-points): 60 s on 16 vCPUs (AMD EPYC).", "Our DFT code, r²SCAN single point with band energies (8 atoms, 75 k-points, bands at 4 k-points): 10 s on 4 vCPUs (AMD EPYC 9R45).", "Our DFT code, r²SCAN DFPT permittivity and Born charges with their ground state (8 atoms, 48 k-points): 8.1 min on 4 vCPUs (Intel Xeon 6975P-C).", "Our DFT code, r²SCAN DFPT Γ-point phonons with their ground state (8 atoms, 48 k-points): 46 min on 4 vCPUs (AMD EPYC).", "pydefect, finite-size charge corrections, 13 runs: 2 to 4 s each on 4 vCPUs (AMD EPYC), summing to 40 s.", "Its runs, timed or not, include those on the perfect crystal, and any on an element, but not those behind its hull of competing phases."]}}